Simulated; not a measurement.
{"formula": "NiFeO(PO4)", "space_group": "Pnma", "property": "band gap", "method": {"name": "HSE06, without phonons or spin–orbit coupling", "program": "dft", "known_error": "In our tests on 44 magnetic insulators of 3d metals, HSE06 missed the measured gap, mostly an edge of absorption, by 0.7 eV on average, and was usually too wide."}, "notes": ["HSE06's band edges were sought on its k-mesh, at points where the ground state's bands lie at or near their edges, and where its own levels pointed to a narrower gap. So a place that symmetry doesn't fix is usually taken from those bands, and is only rough.", "Excitations within a partly filled d shell can absorb light far below this gap.", "Coordinates of k are in the reciprocal axes of the conventional cell.", "The remaining notes are on the crystal's structure and ground state.", "r²SCAN+U can choose the wrong magnetic order, or give one to a crystal that really has none."], "values": {"band_gap_eV": 3.53, "gap_type": "indirect, but nearly direct", "valence_top_at": "zone-boundary point k = (0.5, 0.5, 0)", "conduction_bottom_at": "near k = (0.45, 0.33, 0.45)", "least_direct_gap_eV": 3.56, "least_direct_gap_at": "near k = (0.5, 0.45, 0.08)", "sizes_of_the_largest_moments_within_atomic_spheres_μB": {"Fe": 3.94, "Ni": 1.72}}, "structure": {"cell": {"a": 7.203, "b": 6.402, "c": 7.507}, "sites": [["Ni", "4a", 0, 0, 0], ["Fe", "4c", 0.1426, 0.25, 0.2924], ["P", "4c", 0.3699, 0.25, 0.8567], ["O", "4c", 0.0421, 0.25, 0.5268], ["O", "4c", 0.1923, 0.25, 0.9725], ["O", "4c", 0.3976, 0.25, 0.3535], ["O", "8d", 0.1327, 0.5568, 0.235]], "relaxed_in": "r²SCAN+U (U = 2.4 eV on Ni and 2.5 eV on Fe)", "starting_structure": "a measured one from the Crystallography Open Database"}, "ground_state": {"method": "r²SCAN+U", "program": "dft", "energy_above_hull_meV_per_atom": 0, "band_gap_eV": 2.48, "magnetic_order": "antiferromagnetic"}, "run_times": {"this_property": ["HSE06 single point with band energies (32 atoms, 36 k-points, bands at 5 k-points, spin-polarised): 2.1 min on 16 vCPUs (AMD EPYC)."]}}